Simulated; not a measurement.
{"formula": "BaPtIn2Sn", "space_group": "I4mm", "property": "optical response and colour of a metal", "method": {"name": "r²SCAN", "program": "dft", "known_error": "In our tests on 21 metals, its reflectance near 633 nm missed the measured one by 4 percentage points in the median, but by 19 to 28 in copper, TiN and AuAl₂, and in an earlier test by 38 in VN."}, "notes": ["The spectrum is that of independent particles, without local fields or spin–orbit coupling. The free electrons' damping isn't calculated, but taken as 0.1 eV. The transitions between bands are smeared by 0.1 eV, and their lifetimes, which would smooth peaks and dips, are left out.", "A reflectance is a flat surface's at normal incidence, and the colour is that of its mirror reflection in daylight. They and ε are means over polarisations. The film is free-standing and has that mean ε, and the sunlight is AM1.5G. The sphere is far smaller than the wavelength, and a value for a range is a mean over photon energy.", "The lowest plasmon is taken as the first energy at which ε₁ rises through zero with an ε₂ under 2, or under 5 if that zero is sharp. The strongest peak of energy loss can lie far higher. Over 8 eV ε₁ often grazes zero, so the plasmon can be many eV wide, and another zero could have counted. Its energy hasn't been tested against measurement."], "values": {"unscreened_plasma_energy_of_free_electrons_eV": 4.9, "least_unscreened_plasma_energy_over_polarisations_eV": 4.69, "polarisation_of_plasmon_and_onset": "none, as they are those of the mean ε", "lowest_plasmon_eV": 11.17, "interband_onset_eV": null, "reflectance_percent": {"450 nm": 51, "550 nm": 56, "633 nm": 57, "650 nm": 57}, "permittivity_at_633_nm": {"ε1": -3.5, "ε2": 20}, "interband_ε2": {"0.5 eV": 33, "0.75 eV": 26, "1 eV": 20, "1.25 eV": 20, "1.5 eV": 20, "2 eV": 19, "3 eV": 10, "5 eV": 6.1}, "plasmonic_quality_−ε1/ε2_at_633_nm": 0.17, "colour_CIELAB": {"L*": 80, "a*": -1, "b*": 5, "C*": 5}, "sunlight_absorbed_by_an_opaque_piece_percent": 42, "daylight_through_a_10_nm_film_percent": 27, "width_of_hyperbolic_range_eV": 0.0, "absorption_of_a_small_sphere_in_water_um2_per_um3": {"400 to 700 nm": 19, "700 to 1350 nm": 6.6}, "mean_interband_ε2_from_800_to_2500_nm": 23}, "structure": {"cell": {"a": 4.816, "c": 11.679}, "sites": [["Ba", "2a", 0, 0, 0], ["Pt", "2a", 0, 0, 0.3631], ["In", "4b", 0, 0.5, 0.2563], ["Sn", "2a", 0, 0, 0.5898]], "relaxed_in": "r²SCAN", "starting_structure": "a guess, made by putting other elements into another crystal's structure, and relaxing or resizing it with learned potentials"}, "ground_state": {"method": "r²SCAN", "program": "dft", "energy_above_hull_meV_per_atom": 0, "magnetic_order": "none"}, "notes_on_the_results": {"notes": ["The free electrons' plasma energy is 4.90 eV (5.0 across c and 4.7 along c). The mean ε₁ first rises through zero at 1.64 eV, but with an ε₂ of 21 that is too damped to count as a plasmon. The lowest zero that is sharp, or has little loss, is the plasmon at 11.17 eV.", "The mean ε₂ of the transitions between bands is already over 1 at 0.3 eV, the lowest energy that is looked at, so no onset is given. A clear window, in which it stays under 1 just above the plasmon, is looked for only where the plasmon lies under 5 eV.", "At 633 nm, depending on the polarisation, it reflects 59% across c and 53% along c, a contrast of 6 points.", "The absorption of a small sphere of it in water has no strong, clear peak between 0.5 and 5 eV, but rises to 83 μm² per μm³ by 5 eV. The sphere's plasmon needs ε₁ near −3.5 and a small ε₂.", "From 1.21 eV to 1.88 eV, ε₁ is negative for one polarisation and positive for another. But to count as hyperbolic it has to be larger in size than ε₂ in both, and no such range is 0.05 eV wide. Within that stretch it comes nearest at 1.77 eV, where ε is −1.7 + 23i across c and 1.3 + 18i along c."]}, "run_times": {"this_property": ["r²SCAN single point with independent-particle optics (5 atoms, 512 k-points, 48 empty bands, k·p interpolation between the k-points): 15 min on 4 vCPUs (AMD EPYC)."]}}